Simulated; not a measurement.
{"formula": "Tl2SnF6", "space_group": "P-3m1", "property": "effective masses", "method": {"name": "r²SCAN without spin–orbit coupling or phonons, as the bare bands' conductivity masses, averaged over each edge's carriers at 300 K", "program": "The DFT code and BoltzTraP2 26.3.1", "known_error": "We have no test on bands as narrow as its holes', whose masses depend strongly on the functional, and whose real carriers often hop as small polarons, while in our tests the electrons' masses of 12 semiconductors were 8% off HSE06's."}, "notes": ["A carrier's mass is the harmonic mean over directions.", "The distance to the next band is the least at one k-point, among the states within 0.1 eV of the edge.", "Spin–orbit coupling on its heavy atoms can change the masses markedly.", "Coordinates of k are in the reciprocal axes of the conventional cell.", "The remaining notes are on the crystal's structure and ground state.", "Without spin–orbit coupling, the gap in r²SCAN of a halide of Tl or Pb is typically about 10% too narrow.", "With spin–orbit coupling a gap in r²SCAN is usually too narrow, so it needn't be nearer the real one than the gap without."], "caution": "Some of these results are doubtful; see the notes after them.", "structure": {"cell": {"a": 6.042, "c": 4.798}, "sites": [["Tl", "2d", "1/3", "2/3", 0.3124], ["Sn", "1a", 0, 0, 0], ["F", "6i", 0.1574, 0.8426, 0.7715]], "relaxed_in": "r²SCAN", "starting_structure": "a calculated one from the Materials Project"}, "values": {"electron_mass_mₑ": 0.62, "electron_masses_by_direction_mₑ": {"in the ab plane": 0.58, "along c": 0.69}, "electron_density_of_states_mass_mₑ": 0.96, "effective_density_of_conduction_states_at_300_K_per_cm3": 2.4e+19, "conduction_bottom_at": "K", "distance_to_the_next_conduction_band_eV": 1.92, "hole_mass_mₑ": 3.1, "hole_masses_by_direction_mₑ": {"in the ab plane": 2.2, "along c": 18}, "hole_density_of_states_mass_mₑ": 20, "effective_density_of_valence_states_at_300_K_per_cm3": 2.2e+21, "valence_top_at": "near k = (0.19, 0.36, 0.3)", "distance_to_the_next_valence_band_eV": 0.0}, "ground_state": {"method": "r²SCAN", "program": "dft", "energy_above_hull_meV_per_atom": 0, "magnetic_order": "none"}, "notes_on_the_results": {"notes": ["HSE06 puts the valence top at H, so the holes' masses may differ from these.", "The remaining notes are on the crystal's structure and ground state.", "Learned potentials relaxed some other structures of this formula and put them higher, and DFT didn't calculate them, so one may still be lower."]}, "run_times": {"this_property": ["r²SCAN single point with band energies, 2 runs (9 atoms, 80 k-points): 6 s (bands at 1 k-point) and 8 s (bands at 53 k-points) on 4 vCPUs (AMD EPYC).", "r²SCAN single point with band energies, 4 runs (9 atoms, 80 k-points): from 5 s (bands at 265 k-points) to 10 s (bands at 320 k-points) on 16 vCPUs (AMD EPYC), summing to 31 s.", "BoltzTraP2, band interpolation and Boltzmann transport (9 atoms, 3 bands, 541 irreducible k-points): 6 s on 4 vCPUs (Intel Xeon).", "Together these used 9.6 vCPU-minutes."]}}